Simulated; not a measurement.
{"material": "amorphous Ni₇₂N₂₈", "nominal_atomic_percent": {"N": 28.0, "Ni": 72.0}, "how_its_cells_were_made": "The learned potential PET-MAD-S 1.6 cooled 6 melts of about 100 atoms (starting temperature 1800 to 2100 K) at 41 to 46 K/ps, with its pressure corrected to DFT's, to 45% of their starting temperature, and then to 300 K in a few ps. VASP, in r²SCAN at one k-point, with collinear spin from a ferromagnetic start, then relaxed each glass's atoms and volume at 0 K. Springs keep nitrogen atoms from pairing while a cell is hot, so a real melt might lose that nitrogen as gas. So fast a quench leaves more disorder than a real glass has, and the composition may really crystallise or unmix.", "cell": "Number 2 of 6. One cell's values scatter about the glass's.", "atoms_in_the_cell": {"N": 28, "Ni": 72}, "structure": {"method": "A learned potential's quench, relaxed in r²SCAN by VASP.", "cubic_cell_side_angstrom": 10.056, "positions_angstrom": {"N": [[9.6, 5.48, 0.21], [5.89, 9.14, 0.22], [4.55, 1.34, 6.69], [1.67, 4.54, 1.86], [2.37, 8.74, 3.57], [8.25, 7.27, 6.3], [9.37, 2.21, 1.41], [6.02, 2.6, 0.77], [7.53, 4.18, 4.96], [1.71, 0.39, 6.15], [4.48, 4.69, 3.64], [7.44, 4.68, 8.49], [2.43, 1.91, 2.87], [7.25, 9.77, 7.37], [4.85, 7.77, 5.93], [1.1, 4.57, 5.01], [5.37, 0.31, 3.46], [0.87, 8.03, 8.32], [0.4, 2.99, 8.1], [3.0, 9.31, 0.36], [9.19, 7.99, 2.87], [5.49, 7.34, 2.92], [8.74, 0.94, 4.53], [8.63, 9.46, 0.01], [4.84, 6.5, 9.47], [2.46, 4.88, 8.1], [6.88, 4.99, 1.78], [3.22, 2.01, 9.88]], "Ni": [[2.64, 3.05, 1.25], [4.87, 3.1, 7.09], [3.88, 1.09, 8.37], [5.95, 9.19, 8.48], [2.28, 3.18, 8.84], [3.83, 2.88, 3.55], [1.32, 5.97, 0.82], [8.02, 4.81, 3.19], [9.99, 3.96, 1.28], [5.23, 8.74, 4.35], [0.05, 9.58, 8.94], [9.28, 4.32, 8.75], [9.09, 2.25, 3.23], [7.68, 5.5, 0.18], [1.36, 8.93, 5.09], [1.38, 3.98, 6.76], [2.09, 9.14, 7.42], [0.92, 1.37, 1.97], [0.68, 5.13, 3.28], [3.08, 7.32, 5.86], [6.43, 1.33, 7.16], [0.94, 6.35, 5.4], [7.69, 6.4, 7.8], [4.45, 9.52, 6.57], [4.97, 6.33, 4.52], [5.68, 3.95, 4.83], [5.92, 1.71, 2.46], [7.21, 0.07, 3.94], [8.28, 0.71, 1.28], [9.85, 7.88, 6.88], [9.01, 7.85, 4.72], [6.0, 0.91, 0.11], [9.7, 7.0, 9.29], [0.99, 7.55, 3.11], [5.24, 1.4, 4.95], [8.54, 0.09, 6.2], [3.79, 5.12, 6.96], [9.16, 6.48, 1.77], [7.0, 2.94, 9.05], [3.65, 7.65, 2.84], [8.99, 2.39, 7.21], [5.29, 4.01, 1.96], [9.39, 4.02, 5.13], [2.09, 9.32, 1.88], [5.76, 9.16, 2.02], [8.05, 0.62, 8.77], [7.17, 4.0, 6.82], [7.45, 8.08, 0.33], [5.62, 6.38, 1.22], [3.39, 5.39, 9.64], [9.95, 2.09, 9.67], [7.66, 3.22, 1.41], [4.86, 7.2, 7.71], [9.82, 8.76, 1.2], [1.42, 2.93, 4.03], [0.35, 1.26, 5.29], [7.32, 7.52, 3.01], [3.37, 0.4, 3.55], [2.93, 4.92, 4.76], [6.73, 8.31, 6.26], [1.8, 6.52, 7.84], [7.51, 5.99, 5.24], [1.84, 8.07, 9.87], [4.64, 3.12, 9.73], [9.58, 9.79, 3.37], [1.16, 1.34, 7.63], [3.27, 5.28, 2.29], [2.9, 1.76, 5.82], [7.59, 2.3, 5.11], [2.04, 0.63, 9.88], [4.3, 8.13, 0.06], [5.66, 5.09, 8.68]]}}, "density": {"method": "The volume that VASP's r²SCAN gave after the learned potential's quench.", "known_error": "Against 31 measured amorphous metals it was 3% high on average, and its root-mean-square error in a change was 9%.", "g_per_cm3": 7.54}}